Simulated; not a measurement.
{"formula": "SrLaPt10", "space_group": "Pmmm", "property": "orbital make-up of the electronic states", "method": {"name": "r²SCAN, with Löwdin's projections of the states", "program": "our DFT code", "known_error": "In our tests on 61 crystals, our DFT code and VASP agreed within 0.05 eV on a centre and 1 point on a share nine times in ten, but another choice of orbitals often changes a share by 10 to 60% of itself, and typically moves a centre by 0.1 eV, or by 0.3 for an early metal's d and 0.7 for a metal's p."}, "notes": ["Our DFT code projects the states on free atoms' orbitals, made orthogonal by Löwdin's method, and our own script averages over energy, so counts and shares are approximate.", "A shell's centre is the mean energy of the middle 80% of its filled states, over all its element's atoms, and its marks are the means around their 10% and 90% points. Its count includes its share of the bonds, so a formally empty shell has one too.", "Energies are from the Fermi level, and states are counted down to −12 eV, or −17 for La 5d. A shell may have gaps between its marks, so its centre is a mean and needn't be a level. Weight in a distant band can pull a mark far out, and the centre too.", "Densities of states are of both spins, and are converged to about 5%, except beside narrow peaks and in dips. Those at the Fermi level are averaged over about 0.1 eV, so beside a steep edge they take in its tail.", "The rest of the states lies in shells that aren't named, such as most elements' outer s, or in no orbital, as between the atoms. Most metals' empty p shells aren't projected on, so their neighbours' counts and shares take in part of that weight.", "The empty d shell of Sr is projected on for the shares, and not for the counts.", "The d shells of Sr and La are wide enough to take in part of the neighbours' states, so their weight in the filled states and at the Fermi level can be too high.", "The f shell of La is empty in the free atom, so its count is mixed in from other states, and its weight in the filled states and at the Fermi level depends much on the projection.", "These states are calculated without spin–orbit coupling, which would split Pt 5d."], "values": {"filled_shells": {"La 5d": {"electrons_per_atom": 2.0, "centre_eV": -3.38, "lower_mark_eV": -6.2, "upper_mark_eV": -1.0}, "La 4f": {"electrons_per_atom": 0.2, "centre_eV": -2.16, "lower_mark_eV": -5.0, "upper_mark_eV": -0.5}, "Pt 5d": {"electrons_per_atom": 9.0, "centre_eV": -3.25, "lower_mark_eV": -5.7, "upper_mark_eV": -1.0}}, "states_at_the_fermi_level_per_eV_per_atom": 0.64, "mean_states_per_eV_per_atom_in_ranges_from_the_fermi_level": {"−1.5 to 0 eV": 1.06, "−0.3 to 0 eV": 0.54, "0 to 0.3 eV": 0.64, "0 to 1.5 eV": 0.44}, "shares_at_the_fermi_level_percent": {"Pt 5d": 83, "La 5d": 2, "Sr 4d": 1, "La 4f": 1, "the rest": 13}, "states_at_the_fermi_level_per_eV_per_atom_of_its_element": {"Sr 4d": 0.11, "La 5d": 0.17, "La 4f": 0.05, "Pt 5d": 0.64}}, "structure": {"cell": {"a": 4.377, "b": 5.441, "c": 9.415}, "sites": [["Sr", "1a", 0, 0, 0], ["La", "1g", 0, 0.5, 0.5], ["Pt", "1d", 0.5, 0, 0.5], ["Pt", "1f", 0.5, 0.5, 0], ["Pt", "2q", 0, 0, 0.3347], ["Pt", "2r", 0, 0.5, 0.1683], ["Pt", "4v", 0.5, 0.2514, 0.2519]], "relaxed_in": "r²SCAN", "starting_structure": "a calculated one from the Alexandria database"}, "ground_state": {"method": "r²SCAN", "program": "our DFT code", "energy_above_hull_meV_per_atom": 0, "magnetic_order": "none"}, "notes_on_the_results": {"notes": ["Within 1.5 eV of the Fermi level the density of states, per eV and atom and averaged over about 0.1 eV, is highest (1.99) at the lower end of that range. Within 1.5 eV of the Fermi level it is lowest (0.23) at +1.00 eV."]}, "run_times": {"this_property": ["Our DFT code, r²SCAN single point with density of states, 2 runs (12 atoms, 224 k-points, 1,260-point k-mesh for the density of states): 38 to 40 s each on 16 vCPUs (AMD EPYC).", "Of these, the runs added for the analysis of the shells (methods run: r²SCAN) used 11 vCPU-minutes.", "Of these, the runs added for the analysis of the Fermi level (methods run: r²SCAN) used 10 vCPU-minutes.", "A calculation may also rest on runs that weren't added for it."]}}